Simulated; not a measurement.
{"formula": "Ti2CoNiIr2Ga2", "space_group": "P-4m2", "property": "Bader charges", "method": {"name": "r²SCAN, with Bader's analysis of the density", "program": "our DFT code", "known_error": "In our tests on over 100 crystals, our DFT code's and VASP's mean charges of an element differed by 0.01 e in the median, and by about 0.3 e at most, in perchlorates, where our DFT code's match a calculation with all the electrons."}, "notes": ["A Bader charge is not an oxidation state: in a salt it's usually smaller, and in an alloy it also counts how the atoms share the space.", "Our own script averages the atoms' charges, and gives any maximum of the density on a bond between two like atoms of a non-metal or metalloid to those atoms.", "Electrons between the atoms, as in an electride, count as an atom's unless the density has a maximum there.", "The values leave out spin–orbit coupling.", "The remaining notes are on the crystal's structure and ground state.", "r²SCAN can give a metal moments that are too large, or that the real one lacks, and can choose the wrong order."], "values": {"mean_charges_e": {"Ti": 1.5, "Co": -0.16, "Ni": -0.31, "Ir": -1.66, "Ga": 0.4}, "mean_basin_volumes_Å3": {"Ti": 8.9, "Co": 12.5, "Ni": 12.7, "Ir": 20.9, "Ga": 11.8}}, "structure": {"cell": {"a": 4.248, "c": 6.004}, "sites": [["Ti", "2g", 0, 0.5, 0.2494], ["Co", "1a", 0, 0, 0], ["Ni", "1c", 0.5, 0.5, 0.5], ["Ir", "1b", 0.5, 0.5, 0], ["Ir", "1d", 0, 0, 0.5], ["Ga", "2g", 0, 0.5, 0.7504]], "relaxed_in": "r²SCAN", "starting_structure": "a calculated one from the Open Quantum Materials Database"}, "ground_state": {"method": "r²SCAN", "program": "our DFT code", "energy_above_hull_meV_per_atom": 0, "magnetic_order": "antiferromagnetic"}, "run_times": {"this_property": ["Our DFT code, r²SCAN single point with Bader charges (16 atoms, 384 k-points, spin-polarised): 86 s on 16 vCPUs (AMD EPYC)."]}}